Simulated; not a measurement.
{"material": "amorphous Hf₇₃Zr₂₂Ta₅ oxide", "family": "optical oxide films and glasses", "design": {"base": "Hf", "second": "Zr", "second_percent": 22, "third": "Ta", "third_percent": 5, "fourth": null, "fourth_percent": 0}, "nominal_atomic_percent": {"Hf": 24.13, "O": 66.94, "Ta": 1.65, "Zr": 7.27}, "method": "One cell of this glass, which learned potentials quenched from the melt and DFT then relaxed. One cell's values scatter about the glass's. Springs kept the hot anions from pairing. So fast a quench leaves more disorder than a real glass has, and the composition may really crystallise or unmix. VASP then calculated the cells in r²SCAN+rVV10 at one k-point, without spin. A cell counts as relaxed if no force is over 0.15 eV/Å. A learned potential proposes how the ions follow a strain or a field, and directions in which it slides are pinned. That can leave one cell's modulus a fifth too high. The moduli are Voigt's averages, an upper bound. Neighbours are counted within 1.32 times the cation's usual distance to its three nearest anions, and their means are over the cations. The mean bond length averages each kind of bond's median. The formation energy is from the elements' crystals and molecules, whose runs had their own cutoff and k-meshes, with no correction. The electrons' responses are plain r²SCAN's. The spectrum is of independent electrons on a finer mesh, with the empty bands raised by HSE06's shift. Tauc's line is fitted where α is 30,000 to 200,000 per cm, and no gap is given where it ends well below the cells' lowest transitions. The index is at 633 nm, from ε∞ in a finite field, with that spectrum's dispersion.", "check_against_measurements": {"summary": "Against measurements on dense films and bulk glasses of oxides and oxynitrides, this method's mean error, and its root-mean-square error in a change, were: density 1% low and 5% (45 cases); Young's modulus 18% low and 21% (29 cases); index 1% high and 3% (34 cases); dielectric constant κ 3% low and 37% (76 cases); Tauc gap 13% low and 23% (31 cases, and 1 with no value). Over amorphous materials of all sorts, they were 1% high and 2% for 50 bond lengths, and 1% high and 13% for 53 coordination numbers. No formation energy or thermal conductivity was compared.", "properties": {"density": {"bar": "met", "least_change_taken_as_resolved": "12%"}, "Young's modulus": {"bar": "missed, with an error in a change of 21% (23% among films), against a bar of 11% and 64% for predicting no change", "least_change_taken_as_resolved": "26%"}, "refractive index": {"bar": "missed, with an error in a change of 4.1% among films, against a bar of 3.5% and 19% for predicting no change", "least_change_taken_as_resolved": "7%"}, "dielectric constant κ": {"bar": "missed, with an error in a change of 37% (45% among films), against a bar of 15% and 90% for predicting no change", "least_change_taken_as_resolved": "57%"}, "Tauc gap": {"bar": "missed, with an error in a change of 23%, against a bar of 9% and 39% for predicting no change", "least_change_taken_as_resolved": "26%"}, "mean bond length": {"bar": "missed, with an error in a change of 2.7% among films, against a bar of 2% and 22% for predicting no change", "least_change_taken_as_resolved": "4%"}, "mean coordination number": {"bar": "missed, with an error in a change of 13% (15% among films), against a bar of 10% and 69% for predicting no change", "least_change_taken_as_resolved": "17%"}}}, "atoms_in_the_cell": {"Hf": 24, "O": 67, "Ta": 2, "Zr": 7}, "density_g_per_cm3": 8.415, "youngs_modulus_gpa": 138.676, "mean_coordination": 6.455, "mean_bond_length_angstrom": 2.104, "formation_energy_ev_per_atom": -3.656, "bulk_modulus_gpa": 117.609, "shear_modulus_gpa": 53.195, "failures": [], "structure_from_the_learned_potential": {"cubic_cell_side_angstrom": 10.807, "positions_angstrom": {"Hf": [[9.799, 4.418, 0.0], [4.86, 4.912, 1.599], [6.026, 0.563, 1.702], [3.465, 7.707, 1.533], [7.972, 8.947, 0.687], [4.421, 2.723, 10.175], [10.417, 9.701, 8.511], [2.687, 10.73, 10.751], [8.473, 2.344, 2.895], [2.72, 0.088, 3.254], [8.389, 0.473, 6.238], [1.77, 2.558, 1.447], [1.33, 5.09, 6.022], [6.506, 8.006, 3.556], [9.29, 7.67, 5.467], [9.976, 2.885, 7.768], [5.911, 1.805, 7.492], [1.826, 8.214, 5.909], [7.277, 5.008, 6.051], [8.126, 1.02, 9.736], [5.888, 9.469, 9.003], [4.392, 4.799, 7.317], [10.078, 9.957, 3.449], [8.222, 5.585, 2.928]], "O": [[0.194, 8.673, 4.724], [7.176, 7.969, 9.967], [4.478, 7.715, 3.317], [10.022, 0.816, 8.212], [0.967, 9.753, 10.225], [8.499, 8.869, 4.065], [2.565, 6.39, 7.168], [4.047, 5.615, 9.129], [3.211, 4.377, 5.698], [3.918, 9.398, 9.732], [6.212, 1.894, 9.534], [9.977, 9.146, 1.561], [4.87, 10.785, 7.657], [8.031, 3.965, 4.263], [10.742, 4.611, 8.931], [9.977, 6.319, 3.683], [7.66, 6.585, 4.705], [9.356, 2.669, 9.9], [4.462, 1.045, 0.543], [2.346, 1.875, 10.283], [9.075, 10.055, 10.094], [7.986, 1.227, 1.168], [2.07, 6.563, 4.589], [0.033, 6.671, 6.533], [6.646, 9.519, 2.201], [3.045, 5.801, 2.259], [8.153, 6.879, 7.059], [6.099, 5.815, 2.983], [10.52, 2.323, 2.846], [0.9, 3.243, 6.657], [0.89, 4.319, 4.178], [10.437, 6.372, 0.89], [5.328, 5.978, 5.823], [3.369, 9.697, 1.633], [9.82, 1.879, 5.831], [7.953, 2.138, 7.566], [7.825, 7.292, 1.888], [6.399, 0.851, 5.676], [4.749, 0.394, 3.367], [3.711, 1.106, 5.544], [3.485, 3.542, 1.002], [5.78, 4.244, 10.775], [0.681, 4.211, 1.232], [5.931, 9.077, 5.18], [9.332, 9.447, 6.698], [6.367, 4.946, 7.968], [6.38, 2.216, 2.88], [9.052, 4.499, 6.939], [4.234, 2.921, 8.166], [7.322, 10.642, 8.078], [8.723, 0.583, 4.01], [2.94, 9.5, 4.716], [1.276, 8.951, 7.678], [3.669, 8.699, 6.846], [0.85, 0.281, 4.209], [4.486, 4.023, 3.47], [4.965, 6.738, 0.577], [6.593, 10.372, 10.671], [8.356, 5.536, 9.849], [8.606, 4.075, 1.636], [5.33, 7.594, 8.454], [1.54, 0.528, 1.575], [5.785, 3.37, 6.042], [2.208, 7.431, 10.548], [2.536, 2.159, 3.33], [1.402, 7.826, 2.108], [10.279, 7.74, 9.456]], "Ta": [[0.438, 8.06, 0.384], [4.528, 10.124, 5.838]], "Zr": [[9.545, 6.167, 8.273], [4.043, 5.813, 4.317], [3.297, 7.571, 8.702], [6.23, 6.089, 9.662], [0.864, 5.834, 2.688], [4.934, 2.295, 4.394], [0.65, 2.275, 4.649]]}}, "structure_relaxed_by_dft": {"cubic_cell_side_angstrom": 10.785, "positions_angstrom": {"Hf": [[9.79, 4.418, 0.003], [4.852, 4.9, 1.584], [6.007, 0.55, 1.698], [3.464, 7.701, 1.521], [7.953, 8.928, 0.685], [4.396, 2.737, 10.138], [10.399, 9.688, 8.5], [2.696, 10.72, 10.722], [8.45, 2.345, 2.888], [2.72, 0.079, 3.247], [8.368, 0.464, 6.235], [1.763, 2.551, 1.449], [1.318, 5.079, 6.003], [6.495, 7.989, 3.557], [9.276, 7.655, 5.449], [9.957, 2.88, 7.755], [5.9, 1.803, 7.482], [1.829, 8.192, 5.892], [7.259, 4.988, 6.029], [8.106, 1.028, 9.727], [5.879, 9.435, 8.98], [4.378, 4.796, 7.292], [10.057, 9.951, 3.445], [8.21, 5.578, 2.92]], "O": [[0.195, 8.669, 4.721], [7.157, 7.955, 9.941], [4.472, 7.706, 3.302], [9.987, 0.817, 8.193], [0.966, 9.744, 10.209], [8.481, 8.86, 4.057], [2.574, 6.36, 7.136], [4.03, 5.581, 9.119], [3.201, 4.362, 5.671], [3.917, 9.366, 9.719], [6.184, 1.883, 9.521], [9.942, 9.135, 1.559], [4.849, 10.768, 7.651], [8.016, 3.947, 4.256], [10.732, 4.618, 8.919], [9.963, 6.313, 3.691], [7.651, 6.566, 4.69], [9.346, 2.668, 9.883], [4.442, 1.061, 0.546], [2.335, 1.879, 10.247], [9.047, 10.035, 10.063], [7.975, 1.209, 1.165], [2.053, 6.55, 4.57], [0.04, 6.662, 6.52], [6.633, 9.491, 2.2], [3.04, 5.798, 2.25], [8.131, 6.865, 7.043], [6.088, 5.804, 2.972], [10.504, 2.292, 2.832], [0.91, 3.235, 6.654], [0.883, 4.3, 4.163], [10.413, 6.364, 0.906], [5.324, 5.963, 5.796], [3.392, 9.687, 1.62], [9.804, 1.877, 5.83], [7.934, 2.139, 7.549], [7.823, 7.276, 1.885], [6.364, 0.836, 5.671], [4.746, 0.377, 3.37], [3.674, 1.092, 5.522], [3.467, 3.547, 0.992], [5.78, 4.228, 10.748], [0.684, 4.206, 1.237], [5.928, 9.034, 5.194], [9.312, 9.429, 6.694], [6.353, 4.921, 7.944], [6.36, 2.208, 2.872], [9.033, 4.492, 6.928], [4.223, 2.917, 8.131], [7.299, 10.632, 8.058], [8.7, 0.587, 4.014], [2.944, 9.464, 4.699], [1.273, 8.889, 7.685], [3.656, 8.683, 6.84], [0.864, 0.278, 4.206], [4.48, 4.015, 3.446], [4.968, 6.727, 0.571], [6.571, 10.347, 10.649], [8.342, 5.529, 9.836], [8.59, 4.06, 1.634], [5.31, 7.566, 8.423], [1.545, 0.519, 1.568], [5.77, 3.36, 6.018], [2.196, 7.408, 10.529], [2.554, 2.153, 3.318], [1.408, 7.841, 2.108], [10.227, 7.742, 9.452]], "Ta": [[0.432, 8.06, 0.386], [4.525, 10.106, 5.829]], "Zr": [[9.528, 6.163, 8.257], [4.034, 5.8, 4.292], [3.275, 7.546, 8.686], [6.222, 6.072, 9.64], [0.869, 5.835, 2.686], [4.904, 2.294, 4.381], [0.655, 2.265, 4.654]]}}, "run_times": ["melt and quench on the learned potential PET-MAD-S 1.6 (with VASP's single points, to correct its pressure), 6 runs (99 to 100 atoms): 7,306 to 8,116 s each on 4 vCPUs (AMD EPYC).", "r²SCAN+rVV10 relaxation in VASP, 6 runs (99 to 100 atoms): 319 to 605 s each on 16 vCPUs (AMD EPYC, Intel Xeon).", "r²SCAN response to a field in VASP, 4 runs (99 to 100 atoms): 978 to 2,168 s each on 16 vCPUs (AMD EPYC, Intel Xeon).", "r²SCAN+rVV10 force constants in VASP, 4 runs (99 to 100 atoms): 461 to 922 s each on 16 vCPUs (AMD EPYC, Intel Xeon).", "r²SCAN+rVV10 elastic constants in VASP, 6 runs (99 to 100 atoms): 828 to 1,712 s each on 16 vCPUs (AMD EPYC, Intel Xeon).", "HSE06 levels in VASP, 4 runs (99 to 100 atoms): 268 to 457 s each on 16 vCPUs (AMD EPYC, Intel Xeon).", "r²SCAN optical spectrum in VASP, 4 runs (99 to 100 atoms): 817 to 1,186 s each on 16 vCPUs (AMD EPYC)."]}